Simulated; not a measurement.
{"formula": "Sr2CeZrO6", "space_group": "P2_1/c", "property": "orbital make-up of the electronic states", "method": {"name": "r²SCAN, with Löwdin's projections of the states", "program": "our DFT code", "known_error": "In our tests on 61 crystals, our DFT code and VASP agreed within 0.05 eV on a centre and 1 point on a share nine times in ten, but another choice of orbitals often changes a share by 10 to 60% of itself, and typically moves a centre by 0.1 eV, or by 0.3 for an early metal's d and 0.7 for a metal's p."}, "notes": ["Our DFT code projects the states on free atoms' orbitals, made orthogonal by Löwdin's method, and our own script averages over energy, so counts and shares are approximate.", "A shell's centre is the mean energy of the middle 80% of its filled states, over all its element's atoms, and its marks are the means around their 10% and 90% points. Its count includes its share of the bonds, so a formally empty shell has one too.", "What a shell has below the lowest energy that is counted, as in the 2s bands of N, O and F, is left out, so its count can be short.", "Energies are from the valence-band top, and states are counted down to −12 eV. A shell may have gaps between its marks, so its centre is a mean and needn't be a level. Weight in a distant band can pull a mark far out, and the centre too.", "The shares of the highest filled and the lowest empty state are means over any states that are degenerate with them. Those within 0.3 eV can differ, since a flatter band nearby can outweigh that state.", "The rest of the states lies in shells that aren't named, such as most elements' outer s, or in no orbital, as between the atoms. Most metals' empty p shells aren't projected on, so their neighbours' counts and shares take in part of that weight.", "The empty d shell of Sr is projected on for the shares, and not for the counts.", "The d shells of Sr and Ce are wide enough to take in part of the neighbours' states, so their weight in the filled states can be too high.", "These states are calculated without spin–orbit coupling, which would split Ce 4f.", "The remaining notes are on the crystal's structure and ground state.", "The gap in r²SCAN is typically 20 to 30% too narrow, by our tests."], "structure": {"cell": {"a": 5.901, "b": 6.015, "c": 10.251, "beta": 124.98}, "sites": [["Sr", "4e", 0.2606, 0.0423, 0.7496], ["Ce", "2a", 0, 0, 0], ["Zr", "2d", 0.5, 0, 0.5], ["O", "4e", 0.165, 0.0329, 0.2587], ["O", "4e", 0.2636, 0.6993, 0.0488], ["O", "4e", 0.3543, 0.2146, 0.0515]], "relaxed_in": "r²SCAN", "starting_structure": "a calculated one from the Alexandria database"}, "values": {"filled_shells": {"Ce 5d": {"electrons_per_atom": 1.5, "centre_eV": -2.21, "lower_mark_eV": -3.1, "upper_mark_eV": -1.0}, "Ce 4f": {"electrons_per_atom": 0.9, "centre_eV": -0.85, "lower_mark_eV": -2.0, "upper_mark_eV": -0.2}, "Zr 4d": {"electrons_per_atom": 1.8, "centre_eV": -2.37, "lower_mark_eV": -3.0, "upper_mark_eV": -1.4}, "O 2p": {"electrons_per_atom": 5.0, "centre_eV": -1.33, "lower_mark_eV": -2.7, "upper_mark_eV": -0.3}}, "shares_within_0.3_eV_of_the_valence_band_top_percent": {"O 2p": 88, "Ce 4f": 5, "Sr 4d": 2, "the rest": 5}, "shares_within_0.3_eV_of_the_conduction_band_bottom_percent": {"Ce 4f": 97, "O 2p": 1, "Zr 4d": 1}, "shares_of_the_highest_filled_state_percent": {"O 2p": 91, "Ce 4f": 4, "Sr 4d": 1, "the rest": 4}, "shares_of_the_lowest_empty_state_percent": {"Ce 4f": 99, "Sr 4d": 1}}, "ground_state": {"method": "r²SCAN", "program": "our DFT code", "energy_above_hull_meV_per_atom": 23, "magnetic_order": "none"}, "run_times": {"this_property": ["Our DFT code, r²SCAN single point with density of states, 2 runs (20 atoms, 60 k-points, 630-point k-mesh for the density of states): 35 to 78 s each on 16 vCPUs.", "Of these, the runs added for the analysis of the shells (methods run: r²SCAN) used 21 vCPU-minutes.", "Of these, the runs added for the analysis of the band edges (methods run: r²SCAN) used 9.3 vCPU-minutes.", "A calculation may also rest on runs that weren't added for it."]}}